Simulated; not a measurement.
{"formula": "NaSrAmWO6", "space_group": "Cm", "property": "relaxed structure and formation energy", "method": {"name": "r²SCAN", "program": "dft", "known_error": "On compounds of Pa to Cm in our tests, with or without rVV10, it missed over 50 measured formation enthalpies by 0.07 to 0.08 eV per atom and 147 volumes by 2.2% on average."}, "notes": ["DFT took every step of the relaxation. No distortion of lower symmetry was looked for, except any that an order of spins or orbitals brings, so the crystal may be unstable against one.", "The values with spin–orbit coupling rest on a further run, with no atom moved and the spins started along c. All the others leave it out. With Pa to Cm we haven't tested the coupling's effect on the formation energy against measurement, and it can differ much between functionals and between programs.", "The hull is built from a list of measured and predicted phases of these elements, in the same method. Most of those were relaxed by a learned potential and then loosely by DFT, which in a few left the potential's cell as it was.", "In our tests the cohesive energies of 22 transition metals missed by 0.4 eV per atom on average, and a compound carries its elements' errors in proportion.", "In our tests the cohesive energies of Th to Cm missed by up to 1 eV per atom.", "The density takes Am's mass number as 243.", "A label such as O1 counts that element's sites, in the structure's order.", "Nearly all the compounds of Am from which the hull is built are copies of like elements' compounds, so a missing competing phase is likelier than usual.", "A partly filled 5f shell has several states in r²SCAN, and a calculation can end in one that is up to 0.1 eV per atom above the lowest, with another gap and another ranking of the magnetic orders. An order of the 5f electrons can distort a crystal far more here than it really does: in our tests it strained a cubic one by 3.5%. In our tests against measurement, r²SCAN bound trivalent americium too weakly, by about 0.8 eV for each Am atom, and tetravalent by 0.4. So it can make americium divalent where it really isn't.", "The moments on americium are the spins alone, without the orbital moment. In trivalent americium, the usual kind, the orbital moment cancels the spin, so americium may really have no moment.", "Americium has no stable isotope, so this crystal is radioactive.", "Its two gaps alone don't show whether spin–orbit coupling has inverted the bands.", "With spin–orbit coupling a gap in r²SCAN is usually too narrow, unless the bands are inverted, so it needn't be nearer the real one than the gap without.", "r²SCAN can choose the wrong magnetic order, or give one to a crystal that really has none."], "caution": "Some of these results are doubtful; see the notes after them.", "structure": {"cell": {"a": 9.812, "b": 5.686, "c": 5.777, "beta": 123.88}, "sites": [["Na", "2a", 0, 0, 0], ["Sr", "2a", 0.2467, 0, 0.7337], ["Am", "2a", 0.7516, 0, 0.2777], ["W", "2a", 0.5009, 0, 0.4983], ["O", "2a", 0.2825, 0, 0.1852], ["O", "2a", 0.7185, 0, 0.8416], ["O", "4b", 0.0712, 0.2751, 0.332], ["O", "4b", 0.4419, 0.2488, 0.6496]], "relaxed_in": "r²SCAN", "before_relaxation": {"source": "a guess, made by putting other elements into another crystal's structure, with its cell estimated from like compounds, by learned potentials and a fit to DFT's volumes", "left_out_as_compressed": true, "compared_with": "the relaxed cell, which is over 3% larger"}}, "values": {"formation_energy_eV_per_atom": -2.761, "energy_above_hull_meV_per_atom": 53, "cohesive_energy_eV_per_atom": 5.78, "band_gap_eV": 0.5, "gap_is_direct": false, "least_direct_gap_eV": 0.6, "density_g_per_cm3": 7.86, "volume_Å3_per_atom": 13.38, "magnetic_order": "ferromagnetic", "kind_of_order_is_decided_in_this_method": true, "net_moment_μB_per_formula_unit": 6.0, "formation_energy_with_spin_orbit_eV_per_atom": -2.769, "band_gap_with_spin_orbit_eV": 0.25, "dimensions_of_bonding": 3, "is_polar": true, "nearest_neighbours_Å": {"W–O": 1.88, "Na–O": 2.26, "Am–O": 2.34, "Sr–O": 2.43}, "neighbours": {"Na": "6 O at 2.26 to 2.38 Å [NaO₆ octahedron, angles 78 to 97°]", "Sr": "9 O (5 at 2.43 to 2.63 and 4 at 2.96 to 3.10 Å) [3 more O at 3.38 Å]", "Am": "7 O (5 at 2.34 to 2.38 and 2 at 2.94 Å) [3 more O at 3.36 to 3.45 Å]", "W": "6 O (1 at 1.88, 2 at 1.91 and 3 at 1.94 Å) [WO₆ octahedron, angles 82 to 95°]", "O1": "1 W at 1.88 Å, 1 Na at 2.35 Å, 1 Sr at 2.43 Å and 2 Am at 2.94 Å", "O2": "1 W at 1.94 Å, 1 Am at 2.35 Å, 1 Na at 2.38 Å and 2 Sr at 2.96 Å", "O3": "1 W at 1.94 Å, 1 Na at 2.26 Å, 1 Am at 2.34 Å and 1 Sr at 2.52 Å", "O4": "1 W at 1.91 Å, 1 Na at 2.27 Å, 1 Am at 2.38 Å and 2 Sr at 2.63 and 3.10 Å"}, "shortest_distances_of_other_pairs_Å": {"Am–W": 3.34, "Sr–W": 3.44, "Na–Am": 3.47, "Na–Sr": 3.52, "Sr–Am": 3.89}, "lowest_mixture_of_other_formulas": [{"formula": "Sr2WO5", "space_group": "C2/m", "share_of_atoms": 0.4, "formation_energy_eV_per_atom": -2.97, "structure_is_from": "our own calculations"}, {"formula": "Am6WO12", "space_group": "R-3", "share_of_atoms": 0.317, "formation_energy_eV_per_atom": -3.129, "structure_is_by_analogy": true}, {"formula": "Na4WO5", "space_group": "P-1", "share_of_atoms": 0.167, "formation_energy_eV_per_atom": -2.176, "structure_is_from": "the Materials Project"}, {"formula": "Na2WO4", "space_group": "Fd-3m", "share_of_atoms": 0.117, "formation_energy_eV_per_atom": -2.339, "structure_is_from": "the Materials Project"}], "energy_above_that_mixture_meV_per_atom": 53}, "notes_on_the_results": {"notes": ["The crystal's relaxation began in space group F-43m with 10 atoms in the primitive cell, and didn't keep that symmetry.", "Through its 6 O, Na shares a face with 1 Sr, edges with 3 Sr and 3 Am, and corners with 1 Am and 6 W. Through its 9 O, Sr shares faces with 1 Na and 2 W, edges with 3 Na, 5 Am and 1 W, and corners with 6 Sr and 1 W. Through its 7 O, Am shares edges with 3 Na, 5 Sr and 3 W, and corners with 1 Na, 2 Am and 1 W. Through its 6 O, W shares faces with 2 Sr, edges with 1 Sr and 3 Am, and corners with 6 Na, 1 Sr and 1 Am.", "The formation energy is relative to bcc Na, fcc Sr (ferromagnetic in r²SCAN, unlike the real metal; the moments lower that metal by about 8 meV per Sr atom), distorted double hcp Am (antiferromagnetic in r²SCAN, unlike the real metal), bcc W and O₂ molecules.", "Another structure of this formula, one built by analogy with a form of NaSrNdWO₆, in space group Pnnn, lies 19 meV per atom above the crystal.", "The starting structure's symmetry leaves electrons in a partly filled degenerate level, so strains that split it were tried too, and led to this state.", "Spin–orbit coupling, which the search of orders leaves out, splits an f shell's levels by itself, so the real crystal may gain nothing by distorting.", "The band gap is indirect, from a point near k = (0, 0.3, 0) to the zone-boundary point k = (1, 0, 0). Both edges of the gap belong to the majority spin. The least direct gap within one spin lies at a point near k = (0, 0.69, 0). r²SCAN puts the filled 5f levels of americium too high and the empty ones too low, so the real gap may be much wider than r²SCAN's, as it was by 1.5 to 2 eV in our tests of three dioxides. Here k is in the reciprocal axes of the conventional cell."]}, "run_times": {"relaxation_and_ground_state": ["r²SCAN single point, 16 runs (spin-polarised): from 16 s (10 atoms, 4×4×4 k-mesh) to 2.6 min (10 atoms, 1,024 k-points) on 4 vCPUs (Intel Xeon), summing to 14 min.", "r²SCAN single point, 16 runs (spin-polarised): from 11 s (20 atoms, 60 k-points, light settings) to 8.6 min (40 atoms, 256 k-points) on 16 vCPUs, summing to 39 min.", "r²SCAN relaxation, 13 runs (spin-polarised): from 13 s (10 atoms, 7×7×7 k-mesh, 4 steps) to 69 min (40 atoms, 36 k-points, 30 steps) on 16 vCPUs, summing to 2.3 h.", "r²SCAN single point with band energies, 3 runs (10 atoms, 8×8×8 k-mesh, spin-polarised): from 32 s (bands at 37 k-points) to 55 s (bands at 15 k-points) on 16 vCPUs, summing to 2.1 min.", "r²SCAN single point with band energies (10 atoms, 96 k-points, bands at 21 k-points, spin-polarised): 64 s on 4 vCPUs (Intel Xeon).", "r²SCAN+SOC single point with band energies, 2 runs (10 atoms, 96 k-points): 91 s (bands at 21 k-points) and 5.6 min (with a search for the band edges over many further k-points) on 16 vCPUs (Intel Xeon).", "Together these used 51 vCPU-hours."]}}